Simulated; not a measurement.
{"formula": "Mg2Pt3In2", "space_group": "R-3m", "property": "Bader charges", "method": {"name": "r²SCAN, with Bader's analysis of the density", "program": "our DFT code", "known_error": "In our tests on over 100 crystals, our DFT code's and VASP's mean charges of an element differed by 0.01 e in the median, and by about 0.3 e at most, in perchlorates, where our DFT code's match a calculation with all the electrons."}, "notes": ["Sites are numbered by element in the order of the structure's list, and are given only where an element's atoms differ by 0.05 e or more.", "A Bader charge is not an oxidation state: in a salt it's usually smaller, and in an alloy it also counts how the atoms share the space.", "Our own script averages the atoms' charges, and gives any maximum of the density on a bond between two like atoms of a non-metal or metalloid to those atoms.", "Electrons between the atoms, as in an electride, count as an atom's unless the density has a maximum there.", "The values leave out spin–orbit coupling."], "values": {"mean_charges_e": {"Mg": 1.59, "Pt": -1.56, "In": 0.74}, "charges_of_unlike_sites_e": {"Pt1": -0.96, "Pt2": -1.85}, "mean_basin_volumes_Å3": {"Mg": 6.3, "Pt": 27.5, "In": 17.0}}, "structure": {"cell": {"a": 4.549, "c": 21.608}, "sites": [["Mg", "6c", 0, 0, 0.1301], ["Pt", "3a", 0, 0, 0], ["Pt", "6c", 0, 0, 0.254], ["In", "6c", 0, 0, 0.3859]], "relaxed_in": "r²SCAN", "starting_structure": "a calculated one from the Alexandria database"}, "ground_state": {"method": "r²SCAN", "program": "our DFT code", "energy_above_hull_meV_per_atom": 72, "magnetic_order": "none"}, "run_times": {"this_property": ["Our DFT code, r²SCAN single point with Bader charges (7 atoms, 864 k-points): 16 s on 4 vCPUs (AMD EPYC)."]}}